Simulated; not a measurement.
{"formula": "Ba2Au5Ga5", "space_group": "Amm2", "property": "Bader charges", "method": {"name": "r²SCAN, with Bader's analysis of the density", "program": "our DFT code", "known_error": "In our tests on over 100 crystals, our DFT code's and VASP's mean charges of an element differed by 0.01 e in the median, and by about 0.3 e at most, in perchlorates, where our DFT code's match a calculation with all the electrons."}, "notes": ["Sites are numbered by element in the order of the structure's list, and are given only where an element's atoms differ by 0.05 e or more.", "A Bader charge is not an oxidation state: in a salt it's usually smaller, and in an alloy it also counts how the atoms share the space.", "Our own script averages the atoms' charges, and gives any maximum of the density on a bond between two like atoms of a non-metal or metalloid to those atoms.", "Electrons between the atoms, as in an electride, count as an atom's unless the density has a maximum there.", "The values leave out spin–orbit coupling."], "structure": {"cell": {"a": 5.666, "b": 10.836, "c": 8.483}, "sites": [["Ba", "2a", 0, 0, 0], ["Ba", "2b", 0.5, 0, 0.345], ["Au", "2a", 0, 0, 0.5971], ["Au", "4d", 0, 0.1901, 0.3678], ["Au", "4e", 0.5, 0.1865, 0.9502], ["Ga", "2b", 0.5, 0, 0.7579], ["Ga", "8f", 0.2497, 0.2014, 0.6586]], "relaxed_in": "r²SCAN", "starting_structure": "a calculated one, made by putting other elements into a structure from the Materials Project or the Crystallography Open Database and relaxing it with the learned potential PET-OMat"}, "values": {"mean_charges_e": {"Ba": 1.34, "Au": -0.89, "Ga": 0.35}, "charges_of_unlike_sites_e": {"Au1": -0.86, "Au2": -0.84, "Au3": -0.94, "Ga1": 0.06, "Ga2": 0.42}, "mean_basin_volumes_Å3": {"Ba": 26.6, "Au": 25.8, "Ga": 15.7}}, "ground_state": {"method": "r²SCAN", "program": "our DFT code", "energy_above_hull_meV_per_atom": 2, "magnetic_order": "none"}, "run_times": {"this_property": ["Our DFT code, r²SCAN single point with Bader charges (12 atoms, 360 k-points): 31 s on 16 vCPUs (AMD EPYC)."]}}